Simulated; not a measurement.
{"formula": "YRh2Si", "space_group": "P6_3/mmc", "property": "orbital make-up of the electronic states", "method": {"name": "r²SCAN, with Löwdin's projections of the states", "program": "our DFT code", "known_error": "In our tests on 61 crystals, our DFT code and VASP agreed within 0.05 eV on a centre and 1 point on a share nine times in ten, but another choice of orbitals often changes a share by 10 to 60% of itself, and typically moves a centre by 0.1 eV, or by 0.3 for an early metal's d and 0.7 for a metal's p."}, "notes": ["Our DFT code projects the states on free atoms' orbitals, made orthogonal by Löwdin's method, and our own script averages over energy, so counts and shares are approximate.", "A shell's centre is the mean energy of the middle 80% of its filled states, over all its element's atoms, and its marks are the means around their 10% and 90% points. Its count includes its share of the bonds, so a formally empty shell has one too.", "Energies are from the Fermi level, and states are counted down to −12 eV, or −17 for Y 4d and Si 3p. A shell may have gaps between its marks, so its centre is a mean and needn't be a level. Weight in a distant band can pull a mark far out, and the centre too.", "Densities of states are of both spins, and are converged to about 5%, except beside narrow peaks and in dips. Those at the Fermi level are averaged over about 0.1 eV, so beside a steep edge they take in its tail.", "The rest of the states lies in shells that aren't named, such as most elements' outer s, or in no orbital, as between the atoms. Most metals' empty p shells aren't projected on, so their neighbours' counts and shares take in part of that weight.", "The d shell of Y is wide enough to take in part of the neighbours' states, so its weight in the filled states and at the Fermi level can be too high.", "The remaining notes are on the crystal's structure and ground state.", "A real form can lie above another if it is made at high pressure or temperature. DFT can also misrank two forms, as r²SCAN puts rutile above anatase, and hcp Co above bcc."], "values": {"filled_shells": {"Y 4d": {"electrons_per_atom": 2.0, "centre_eV": -2.53, "lower_mark_eV": -5.8, "upper_mark_eV": -0.5}, "Rh 4d": {"electrons_per_atom": 8.4, "centre_eV": -2.86, "lower_mark_eV": -5.1, "upper_mark_eV": -1.1}, "Si 3p": {"electrons_per_atom": 2.7, "centre_eV": -4.09, "lower_mark_eV": -6.0, "upper_mark_eV": -0.9}}, "states_at_the_fermi_level_per_eV_per_atom": 0.34, "mean_states_per_eV_per_atom_in_ranges_from_the_fermi_level": {"−1.5 to 0 eV": 0.7, "−0.3 to 0 eV": 0.37, "0 to 0.3 eV": 0.34, "0 to 1.5 eV": 0.51}, "shares_at_the_fermi_level_percent": {"Rh 4d": 41, "Si 3p": 22, "Y 4d": 22, "the rest": 15}, "states_at_the_fermi_level_per_eV_per_atom_of_its_element": {"Y 4d": 0.29, "Rh 4d": 0.28, "Si 3p": 0.3}}, "structure": {"cell": {"a": 5.516, "c": 15.04}, "sites": [["Y", "2c", "1/3", "2/3", 0.25], ["Y", "4f", "1/3", "2/3", 0.0365], ["Rh", "12k", 0.1662, 0.3324, 0.6315], ["Si", "2a", 0, 0, 0], ["Si", "2b", 0, 0, 0.25], ["Si", "2d", "1/3", "2/3", 0.75]], "relaxed_in": "r²SCAN", "starting_structure": "a calculated one from the Materials Project"}, "ground_state": {"method": "r²SCAN", "program": "our DFT code", "energy_above_hull_meV_per_atom": 21, "magnetic_order": "none"}, "notes_on_the_results": {"notes": ["Within 1.5 eV of the Fermi level the density of states, per eV and atom and averaged over about 0.1 eV, is highest (1.31) at the lower end of that range. Within 1.5 eV of the Fermi level it is lowest (0.24) at +0.45 eV.", "The remaining notes are on the crystal's structure and ground state.", "The crystal lies 21 meV per atom above another structure of this formula, one built by analogy with a form of CeRh₂Si, in space group Cmcm."]}, "run_times": {"this_property": ["Our DFT code, r²SCAN single point with density of states (24 atoms, 192 k-points, 980-point k-mesh for the density of states): 33 s on 16 vCPUs (AMD EPYC)."]}}